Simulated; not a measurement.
{"formula": "HgCd4Te5", "space_group": "R3m", "property": "surface energy and band edges", "of": {"face": "(1 1 -2 0)", "termination": "HgCd4Te5, with HgCd4Te5 at 2.30 Å beneath it as cut"}, "method": {"name": "r²SCAN+rVV10 on a slab, with HSE06 for the band edges that are marked so", "program": "dft", "known_error": "In our tests on ten faces, ionisation energies were on average 0.4 eV off in HSE06 and 0.8 in r²SCAN, and up to 1.1 and 1.7 too low (MgO), and seven faces' affinities 0.3 and 0.4 eV off on average, and up to 0.9 and 1.2; the surface energy is untested."}, "notes": ["The cut breaks 5.3 Cd–Te (2.82 Å) and 1.3 Hg–Te (2.83 Å) bonds per nm², for the two new faces together.", "The slab is bare and stoichiometric. A learned potential (PET-OMat) chose its cut and starting positions, from which r²SCAN+rVV10 relaxed it, with its middle held. A reconstruction may have been missed.", "The remaining notes are on the crystal's structure and ground state.", "The ground state's two gaps alone don't show whether spin–orbit coupling has inverted the bands.", "Without spin–orbit coupling, a narrow gap in r²SCAN+rVV10 of a compound of Sb, Te, Hg or Tl can be too wide as well as too narrow.", "With spin–orbit coupling a gap in r²SCAN+rVV10 is usually too narrow, unless the bands are inverted, so it needn't be nearer the real one than the gap without."], "caution": "Some of these results are doubtful; see the notes after them.", "structure": {"cell": {"a": 4.61, "c": 56.435}, "sites": [["Hg", "3a", 0, 0, 0], ["Cd", "3a", 0, 0, 0.2], ["Cd", "3a", 0, 0, 0.3999], ["Cd", "3a", 0, 0, 0.5999], ["Cd", "3a", 0, 0, 0.8], ["Te", "3a", 0, 0, 0.0501], ["Te", "3a", 0, 0, 0.25], ["Te", "3a", 0, 0, 0.45], ["Te", "3a", 0, 0, 0.6499], ["Te", "3a", 0, 0, 0.85]], "relaxed_in": "r²SCAN+rVV10", "starting_structure": "a calculated one from the Alexandria database", "slab": {"atoms": 80, "thickness_A": 18.4, "surface_cell": {"a": 7.99, "b": 19.0, "gamma": 81.9}}}, "values": {"surface_energy_J_per_m2": 0.35, "ionisation_energy_eV": 5.35, "electron_affinity_eV": 4.73, "ionisation_energy_hse06_eV": 5.57, "electron_affinity_hse06_eV": 4.54, "gap_at_face_eV": 0.62, "tensile_surface_stress_averaged_over_directions_N_per_m": 0.3, "outer_atoms_move_out_from_slab_middle_A": {"Te": 0.24, "Cd": -0.6, "Hg": -0.61}}, "ground_state": {"method": "r²SCAN+rVV10", "program": "dft", "energy_above_hull_meV_per_atom": 2, "magnetic_order": "none"}, "notes_on_the_results": {"notes": ["The values leave out spin–orbit coupling, which takes the crystal's gap from 0.62 to 0.37 eV, and can move both band edges. If it inverts the bands, the real face may have states that cross the gap."]}, "run_times": {"this_property": ["The learned potential PET-OMat, first guess at the structure, which DFT may not use (10 atoms): 9 s on 4 vCPUs (AMD EPYC).", "The learned potential PET-OMat, screening and relaxations of candidate slabs, 4 runs (at most 128 atoms): from 74 s (1 face) to 8.1 min (14 faces) on 16 vCPUs (AMD EPYC), summing to 12 min.", "r²SCAN+rVV10 relaxation in a fixed cell, 2 runs (50 atoms, cell with vacuum): 6 s (5 k-points, 4 steps) and 6 s (6 k-points, 5 steps) on one H100 GPU.", "r²SCAN+rVV10 relaxation in a fixed cell (50 atoms, 6 k-points, cell with vacuum, 6 steps): 2.3 min on 16 vCPUs (AMD EPYC).", "r²SCAN+rVV10 single point, 4 runs: from 29 s (10 atoms, 120 k-points) to 11 min (50 atoms, 8 k-points, cell with vacuum) on 4 vCPUs, summing to 20 min.", "r²SCAN+rVV10 single point (10 atoms, 105 k-points): 18 s on 16 vCPUs (AMD EPYC).", "r²SCAN+rVV10 single point (50 atoms, 8 k-points, cell with vacuum): 5 s on one H100 GPU.", "r²SCAN+rVV10 relaxation in a fixed cell, 3 runs (80 atoms, cell with vacuum): from 3.0 min (6 k-points, 6 steps) to 6.7 min (6 k-points, 7 steps) on 16 vCPUs (AMD EPYC), summing to 13 min.", "r²SCAN+rVV10 single point, 20 runs: from 24 s (50 atoms, 3 k-points, cell with vacuum) to 12 min (100 atoms, 18 k-points, cell with vacuum) on 16 vCPUs (AMD EPYC), summing to 56 min.", "r²SCAN+rVV10 single point (10 atoms, 126 k-points): 56 s on 4 vCPUs (AMD EPYC).", "r²SCAN+rVV10 single point (160 atoms, 12 k-points, cell with vacuum): 16 min on 32 vCPUs (Intel Xeon).", "r²SCAN+rVV10 single point with band energies, 3 runs (80 atoms, cell with vacuum): from 4.5 min (8 k-points, bands at 11 k-points) to 5.6 min (7 k-points, bands at 13 k-points) on 16 vCPUs (AMD EPYC), summing to 15 min.", "r²SCAN+rVV10 single point with band energies, 2 runs (10 atoms, bands at 1 k-point): 14 s (49 k-points) and 16 s (64 k-points) on 4 vCPUs (AMD EPYC).", "HSE06 single point (10 atoms, 49 k-points): 19 s on 16 vCPUs (AMD EPYC).", "HSE06 single point, 3 runs (50 atoms, cell with vacuum): from 4.4 min to 6.1 min (both of those: 3 k-points) on 16 vCPUs (AMD EPYC), summing to 16 min.", "Together these used 41 vCPU-hours and 18 s of an H100.", "These runs were for 6 cuts of its faces together."]}}